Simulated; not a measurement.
{"formula": "Sc4NiIr2", "space_group": "R-3m", "property": "Mössbauer parameters", "of": {"nucleus": "193Ir"}, "method": {"name": "r²SCAN", "program": "dft", "known_error": "These runs use's own PAW data, which differ from the ground state's."}, "notes": ["Spin–orbit coupling is left out, which can move the gradients at and beside Ir. In our tests it moved some heavy elements' by next to nothing, and Bi's in Bi₂Se₃ by over half."], "structure": {"cell": {"a": 4.494, "c": 21.959}, "sites": [["Sc", "6c", 0, 0, 0.1266], ["Sc", "6c", 0, 0, 0.3775], ["Ni", "3a", 0, 0, 0], ["Ir", "6c", 0, 0, 0.2523]], "relaxed_in": "r²SCAN", "starting_structure": "a calculated one from the Alexandria database"}, "values": {"sites": {"Ir": {"isomer_shift_mm_per_s": 2.63, "quadrupole_splitting_mm_per_s": -0.19, "Vzz_1e21_V_per_m2": -1.2, "asymmetry": 0, "Vzz_axis": "along c (towards a neighbouring Sc)"}}}, "ground_state": {"method": "r²SCAN", "program": "dft", "energy_above_hull_meV_per_atom": 0, "magnetic_order": "none"}, "notes_on_the_results": {"notes": ["The parameters are for atoms at rest. Velocities are for the γ ray of 73 keV. The splitting has the sign of eQVzz, for the ground level's tabulated quadrupole moment Q of +751 mb (Stone, IAEA, INDC(NDS)-0833, 2021).", "At Ir, a coarser mesh of k-points changes the quadrupole splitting by 0.02 mm/s.", "By Löwdin's projections in the DFT code, Ir's d orbitals hold 8.21 electrons, and dxy + dx²−y² − (dxz + dyz)/2 − dz² is 0.00, with z along the axis of Vzz. These counts move charge from anions to cations, so they compare only between sites with like neighbours, and to about 0.03 electron. A positive imbalance makes Vzz more positive, but uneven p orbitals, which aren't counted, often outweigh it.", "The isomer shift is against Ir metal, from the density at the nucleus by a straight line that is fitted to the measured shifts of 7 sites. So few sites make the known error itself unsure, and five of them are complex ions, which we calculated in salts of our own choice."]}, "run_times": {"this_property": ["r²SCAN single point with electric field gradients (7 atoms, 2,916 k-points): 2.0 min on 4 vCPUs (Intel Xeon).", "r²SCAN single point with electric field gradients on a coarser k-mesh as a check (7 atoms, 1,372 k-points): 46 s on 4 vCPUs (Intel Xeon).", "r²SCAN single point (7 atoms, 864 k-points): 22 s on 4 vCPUs (AMD EPYC).", "Together these used 12 vCPU-minutes."]}}